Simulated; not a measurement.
{"formula": "Tl4YNp3S8", "space_group": "R-3m", "property": "relaxed structure and formation energy", "method": {"name": "r²SCAN+rVV10", "program": "dft", "known_error": "On compounds of Pa to Cm in our tests, with or without rVV10, it missed over 50 measured formation enthalpies by 0.07 to 0.08 eV per atom and 147 volumes by 2.2% on average."}, "notes": ["A learned potential took the relaxation's first steps, and DFT finished it. No distortion of lower symmetry was looked for, except any that an order of spins or orbitals brings, so the crystal may be unstable against one.", "The values with spin–orbit coupling rest on a further run, with no atom moved and the spins started along c. All the others leave it out. With Pa to Cm we haven't tested the coupling's effect on the formation energy against measurement, and it can differ much between functionals and between programs.", "The hull is built from a list of measured and predicted phases of these elements, in the same method. Most of those were relaxed by a learned potential and then loosely by DFT, which in a few left the potential's cell as it was.", "In our tests the cohesive energies of 22 transition metals missed by 0.4 eV per atom on average, and a compound carries its elements' errors in proportion.", "In our tests the cohesive energies of Th to Cm missed by up to 1 eV per atom.", "Without spin–orbit coupling, which lowers free atoms of Tl, Pb, Bi and Po, the cohesive energy is too high.", "A label such as Tl1 counts that element's sites, in the structure's order.", "Our list of phases has no other structure of this formula, so none was compared.", "A partly filled 5f shell has several states in r²SCAN, and a calculation can end in one that is up to 0.1 eV per atom above the lowest, with another gap and another ranking of the magnetic orders.", "The moments on neptunium are the spins alone, without the orbital moment, which opposes the spin and is usually as large or larger. The real moments on neptunium, and their order, may be quite different, or they may vanish.", "Neptunium has no stable isotope, so this crystal is radioactive.", "Whether the band gap is direct is left open, since the calculated cell, of 32 atoms, is nearly 8 copies of a smaller one, whose bands it folds together. r²SCAN puts the filled 5f levels of neptunium too high and the empty ones too low, so the real gap may be much wider than r²SCAN's.", "With spin–orbit coupling a gap in r²SCAN+rVV10 is usually too narrow, so it needn't be nearer the real one than the gap without.", "r²SCAN+rVV10 can choose the wrong magnetic order, or give one to a crystal that really has none."], "caution": "Some of these results are doubtful; see the notes after them.", "values": {"formation_energy_eV_per_atom": -1.552, "energy_above_hull_meV_per_atom": 5, "cohesive_energy_eV_per_atom": 4.87, "band_gap_eV": 0.91, "density_g_per_cm3": 7.26, "volume_Å3_per_atom": 26.78, "magnetic_order": "antiferromagnetic", "kind_of_order_is_decided_in_this_method": false, "net_moment_μB_per_formula_unit": 0.0, "formation_energy_with_spin_orbit_eV_per_atom": -1.479, "band_gap_with_spin_orbit_eV": 0.7, "dimensions_of_bonding": 3, "is_polar": false, "nearest_neighbours_Å": {"Y–S": 2.76, "Np–S": 2.8, "Tl–S": 3.22}, "neighbours": {"Tl1": "6 S at 3.26 Å [TlS₆ octahedron, angles 79 to 101°]", "Tl2": "6 S (4 at 3.22 and 2 at 3.23 Å) [TlS₆ octahedron, angles 77 to 103°]", "Y": "6 S at 2.76 Å [YS₆ octahedron, angles 87 to 93°]", "Np": "6 S (2 at 2.80 and 4 at 2.81 Å) [NpS₆ octahedron, angles 85 to 95°]", "S1": "3 Np at 2.80 Å and 3 Tl at 3.23 Å", "S2": "1 Y at 2.76 Å, 2 Np at 2.81 Å and 3 Tl (2 at 3.22 and 1 at 3.26 Å)"}, "lowest_mixture_of_other_formulas": [{"formula": "Np2S3", "space_group": "Pnma", "share_of_atoms": 0.469, "formation_energy_eV_per_atom": -2.137, "structure_is_from": "the Materials Project"}, {"formula": "Tl3YS3", "space_group": "P2_1/m", "share_of_atoms": 0.438, "formation_energy_eV_per_atom": -1.178, "structure_is_from": "Alexandria"}, {"formula": "Tl2S", "space_group": "P3", "share_of_atoms": 0.094, "formation_energy_eV_per_atom": -0.418, "structure_is_from": "the Materials Project"}], "energy_above_that_mixture_meV_per_atom": 5}, "structure": {"cell": {"a": 8.177, "c": 22.199}, "sites": [["Tl", "3a", 0, 0, 0], ["Tl", "9e", 0.5, 0, 0], ["Y", "3b", 0, 0, 0.5], ["Np", "9d", 0.5, 0, 0.5], ["S", "6c", 0, 0, 0.2342], ["S", "18h", 0.1695, 0.8305, 0.0994]], "relaxed_in": "r²SCAN+rVV10", "before_relaxation": {"source": "a calculated one from the Alexandria database", "space_group": "R-3m", "cell": {"a": 8.12, "c": 22.526}, "sites": [["Tl", "3a", 0, 0, 0], ["Tl", "9e", 0.5, 0, 0], ["Y", "3b", 0, 0, 0.5], ["Np", "9d", 0.5, 0, 0.5], ["S", "6c", 0, 0, 0.2304], ["S", "18h", 0.1666, 0.8334, 0.1014]]}}, "notes_on_the_results": {"notes": ["Through its 6 S, Tl1 shares edges with 6 Tl and 6 Np, and corners with 6 Y. Through its 6 S, Tl2 shares edges with 6 Tl, 2 Y and 4 Np, and corners with 6 Np. Through its 6 S, Y shares edges with 6 Tl and 6 Np, and corners with 6 Tl. Through its 6 S, Np shares edges with 6 Tl, 2 Y and 4 Np, and corners with 6 Tl.", "The formation energy is relative to hcp Tl, hcp Y (ferromagnetic in r²SCAN+rVV10, unlike the real metal; the moments lower that metal by about 40 meV per Y atom), α-Np and orthorhombic S₈.", "The magnetic order is undecided, since the lowest states are too close to rank with confidence.", "The gap depends on the order: in r²SCAN+rVV10 and on the same k-points, another state, with a net moment of 12.0 μB per formula unit, has a gap that is 0.08 eV narrower.", "Spin–orbit coupling changes the gap by at most a third, and on average narrows the direct gaps by under a third of the least one, so the bands are taken not to be inverted by it. Its band edges weren't searched for again with spin–orbit coupling, so its gap with that may be too wide.", "A run with spin–orbit coupling can settle in several states, so it was started both afresh and from the saved density of a run without the coupling. The start from the density gives the values with the coupling, since it ended 28 meV per Np atom below the fresh start, which had a gap of 0.58 eV. These starts can't rule out a still lower state. Each run that read the density was on the DFT code, and its time includes a repeat of the run that saved it."]}, "run_times": {"relaxation_and_ground_state": ["The learned potential PET-OMat, first guess at the structure, which DFT may not use (16 atoms): 8 s on 4 vCPUs (Intel Xeon).", "r²SCAN+rVV10 single point, 3 runs (16 atoms, spin-polarised): from 2.0 min (3×3×3 k-mesh, light settings) to 3.9 min (50 k-points, light settings) on 4 vCPUs, summing to 8.1 min.", "r²SCAN+rVV10 single point, 5 runs (spin-polarised): from 85 s (16 atoms, 3×3×3 k-mesh, light settings) to 20 min (32 atoms, 32 k-points, light settings) on 16 vCPUs (Intel Xeon), summing to 32 min.", "r²SCAN+rVV10 relaxation, 3 runs (spin-polarised): from 1.9 min (16 atoms, 98 k-points, 2 steps) to 5.7 min (32 atoms, 49 k-points, 2 steps) on 16 vCPUs (Intel Xeon), summing to 12 min.", "r²SCAN+rVV10 single point with band energies, 3 runs (32 atoms, spin-polarised): from 2.9 min (25 k-points, bands at 6 k-points) to 8.0 min (49 k-points, bands at 39 k-points) on 16 vCPUs (Intel Xeon), summing to 18 min.", "r²SCAN+rVV10+SOC single point with band energies, 2 runs (32 atoms, 25 k-points, bands at 6 k-points): 20 to 25 min each on 16 vCPUs (Intel Xeon).", "Together these used 29 vCPU-hours."]}}